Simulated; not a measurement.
{"formula": "Y6AgTe3Se2", "space_group": "C2/m", "property": "electric field gradients and quadrupole couplings", "method": {"name": "r²SCAN+rVV10", "program": "dft", "known_error": "In our tests on 74 crystals, 83 quadrupole couplings of various elements lay typically 10% from the measured ones, and within 25% four times in five, though small ones can be far off."}, "notes": ["The gradients are for atoms at rest. Vzz is the tensor's principal value of largest size. A site's number counts its element's sites in the structure's order.", "Spin–orbit coupling is left out, which can move the gradients at and beside Te. In our tests it moved some heavy elements' by next to nothing, and Bi's in Bi₂Se₃ by over half."], "caution": "Some of these results are doubtful; see the notes after them.", "structure": {"cell": {"a": 7.303, "b": 12.639, "c": 7.384, "beta": 109.25}, "sites": [["Ag", "2a", 0, 0, 0], ["Y", "4i", 0.2541, 0, 0.7726], ["Y", "8j", 0.2394, 0.1649, 0.2255], ["Te", "2d", 0, 0.5, 0.5], ["Te", "4h", 0, 0.1698, 0.5], ["Se", "4g", 0, 0.3345, 0]], "relaxed_in": "r²SCAN+rVV10", "starting_structure": "a calculated one from the Alexandria database"}, "values": {"sites": {"Ag": {"Vzz_1e21_V_per_m2": -1.43, "asymmetry": 0.93, "Vzz_axis": "at 75° to its shortest bond (to Y)"}, "Y1": {"Vzz_1e21_V_per_m2": -4.03, "asymmetry": 0.06}, "Y2": {"Vzz_1e21_V_per_m2": -4.16, "asymmetry": 0.05}, "Te1": {"Vzz_1e21_V_per_m2": 5.38, "asymmetry": 0.25}, "Te2": {"Vzz_1e21_V_per_m2": 3.97, "asymmetry": 0.53}, "Se": {"Vzz_1e21_V_per_m2": 0.23, "asymmetry": 0.27}}}, "ground_state": {"method": "r²SCAN+rVV10", "program": "dft", "energy_above_hull_meV_per_atom": 24, "magnetic_order": "none"}, "notes_on_the_results": {"notes": ["At Ag, a coarser mesh of k-points changes the gradient by 16%.", "By Löwdin's projections, Ag's d orbitals hold 9.66 electrons, and dxy + dx²−y² − (dxz + dyz)/2 − dz² is +0.01, with z along the axis of Vzz. These counts move charge from anions to cations, so they compare only between sites with like neighbours, and to about 0.03 electron. A positive imbalance makes Vzz more positive, but uneven p orbitals, which aren't counted, often outweigh it.", "At Y1, Y2, Te1, Te2 and Se, a coarser mesh of k-points may change the gradient by up to a quarter, or by 0.04 × 10²¹ V/m² where it is small.", "Where the asymmetry is near 1, Vzz's sign and axis say little."]}, "run_times": {"this_property": ["r²SCAN+rVV10 single point with electric field gradients, 2 runs (12 atoms): 20 s (288 k-points) and 39 s (576 k-points) on 16 vCPUs (AMD EPYC).", "r²SCAN+rVV10 single point (12 atoms, 288 k-points): 31 s on 16 vCPUs (AMD EPYC).", "Together these used 24 vCPU-minutes."]}}